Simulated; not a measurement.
{"formula": "CrMnAlC", "space_group": "P-3m1", "property": "plasma frequency and Fermi velocity", "method": {"name": "r²SCAN", "program": "The DFT code and BoltzTraP2 26.3.1", "known_error": "In our tests on 28 metals, its plasma frequencies missed the measured ones by 13% in the median and were mostly too high, most of all in the magnets Fe and FeSn, at 1.7 and 2.6 times the measured."}, "notes": ["BoltzTraP2 interpolated the bands from 231 irreducible k-points. The sums over the Fermi surface are at 300 K, without spin–orbit coupling. The plasma frequency is Drude's, unscreened. All electrons are taken to have one mean free path λ, which isn't calculated. Correlations that make electrons heavier are left out.", "These are the figures of the magnetic order that is given, and can change much with that order.", "The remaining notes are on the crystal's structure and ground state.", "r²SCAN puts the magnetic metals Cr, Fe and Co too low in energy beside many of their compounds, so one that has been made can seem unstable, most of all where that element is among its competing phases.", "r²SCAN can give a metal moments that are too large, or that the real one lacks, and can choose the wrong order."], "caution": "The crystal's structure or ground state is in some doubt; see the notes after the results.", "values": {"plasma_frequency_eV": 3.04, "rms_fermi_velocity_1e5_m_per_s": 3.1, "resistivity_times_mean_free_path_1e-16_ohm_m2": 17.8, "lowest_plasma_frequency_eV": 1.04, "highest_plasma_frequency_eV": 3.65, "resistivity_times_mean_free_path_along_best_axis_1e-16_ohm_m2": 12.4, "resistivity_times_mean_free_path_along_worst_axis_1e-16_ohm_m2": 129, "spin_polarisation_of_current_percent": -31}, "structure": {"cell": {"a": 2.84, "c": 12.664}, "sites": [["Cr", "2d", "1/3", "2/3", 0.0844], ["Mn", "2d", "1/3", "2/3", 0.4134], ["Al", "2d", "1/3", "2/3", 0.7539], ["C", "1a", 0, 0, 0], ["C", "1b", 0, 0, 0.5]], "relaxed_in": "r²SCAN", "starting_structure": "a calculated one, made by putting other elements into a structure from the Materials Project or the Crystallography Open Database and relaxing it with the learned potential PET-OMat"}, "ground_state": {"method": "r²SCAN", "program": "dft", "energy_above_hull_meV_per_atom": 16, "magnetic_order": "ferromagnetic", "kind_of_order_is_decided_in_this_method": false}, "notes_on_the_results": {"notes": ["The plasma frequency is 3.65 eV in the ab plane and 1.04 along c, with a root mean square of 3.04.", "The resistivity times λ is 12.4 × 10⁻¹⁶ Ω m² in the ab plane and 129 along c, with a harmonic mean of 17.8.", "The mean plasma frequency is 1.79 eV for the majority spin and 2.46 eV for the minority spin, which add in squares. In these sums the two spins have 0.14 and 0.27 states per eV and atom, with root-mean-square velocities of 3.12 and 3.09 × 10⁵ m/s. With one relaxation time, the current's spin polarisation is 31%, in favour of the minority spin.", "The remaining notes are on the crystal's structure and ground state.", "The magnetic order is undecided, since the lowest states are too close to rank with confidence."]}, "run_times": {"this_property": ["r²SCAN single point with band energies, 3 runs (8 atoms, 1,296 k-points, spin-polarised): from 22 s (bands at 101 k-points) to 27 s (bands at 320 k-points) on 16 vCPUs (AMD EPYC), summing to 72 s.", "BoltzTraP2, band interpolation and Boltzmann transport, 2 runs (8 atoms): 5 s (8 bands, 101 irreducible k-points) and 6 s (9 bands, 231 irreducible k-points) on 4 vCPUs (AMD EPYC).", "Together these used 20 vCPU-minutes."]}}